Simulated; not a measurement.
{"material": "amorphous Si₇₅H₂₀C₅ at 2.280 g/cm³", "family": "covalent amorphous films", "design": {"base": "Si", "second": "C", "second_percent": 5, "third": "H", "third_percent": 20, "fourth": null, "fourth_percent": 0, "packing": 101}, "nominal_atomic_percent": {"C": 5.0, "H": 20.0, "Si": 75.0}, "method": "One cell of this glass, which learned potentials quenched from the melt and DFT then relaxed. One cell's values scatter about the glass's. Springs hindered gas molecules from forming while it was hot, and where there is Si they also hinder any O from bonding to C or H. The density is an input. So fast a quench leaves far more dangling bonds than a real film has, and the composition may really crystallise or unmix. VASP then calculated the cells in r²SCAN+rVV10 at one k-point, without spin. A cell counts as relaxed if no force is over 0.15 eV/Å. A learned potential proposes how the ions follow a strain or a field, and directions in which it slides are pinned. That can leave one cell's modulus a fifth too high. The moduli are Voigt's averages, an upper bound. Neighbours are counted within 0.4 Å of the sum of their covalent radii but not across four-membered rings, and their means are over the atoms other than hydrogen. The mean bond length averages each kind of bond's median, and leaves out bonds to hydrogen. The formation energy is from the elements' crystals and molecules, whose runs had their own cutoff and k-meshes, with no correction. The electrons' responses are plain r²SCAN's. The spectrum is of independent electrons on a finer mesh, with the empty bands raised by HSE06's shift. The index is at 633 nm, from ε∞ in a finite field, with that spectrum's dispersion. A defect's absorption can pull a cell's index below √ε∞.", "check_against_measurements": {"summary": "Against measurements on deposited films, at their measured densities, this method's mean error, and its root-mean-square error in a change, were: Young's modulus 15% high and 31% (9 cases, and 4 with no value); index 31% high and 76% (10 cases, and 7 with no value); dielectric constant κ 4% low and 23% (13 cases, and 1 with no value). Over amorphous materials of all sorts, they were 1% high and 2% for 50 bond lengths, and 1% high and 13% for 53 coordination numbers. The index did no better than predicting no change. No formation energy or thermal conductivity was compared.", "properties": {"Young's modulus": {"bar": "missed, with an error in a change of 31%, against a bar of 22% and 143% for predicting no change", "least_change_taken_as_resolved": "37%"}, "dielectric constant κ": {"bar": "missed, with an error in a change of 23%, against a bar of 15% and 40% for predicting no change", "least_change_taken_as_resolved": "27%"}, "mean bond length": {"bar": "missed, with an error in a change of 2.7% among films, against a bar of 2% and 22% for predicting no change", "least_change_taken_as_resolved": "4%"}, "mean coordination number": {"bar": "missed, with an error in a change of 13% (15% among films), against a bar of 10% and 69% for predicting no change", "least_change_taken_as_resolved": "17%"}}, "failed": {"refractive index": "an error in a change of 76%, against a bar of 3.5% and 18% for predicting no change"}}, "caution": "Some of these results are doubtful; see the notes after them.", "doubts": ["Its gap in r²SCAN is under 0.25 eV on the spectrum's finer mesh, and defect levels often inflate such a cell's ε∞, which here is 16.0."], "atoms_in_the_cell": {"C": 6, "H": 24, "Si": 90}, "density_g_per_cm3": 2.28, "youngs_modulus_gpa": 106.826, "mean_coordination": 4.021, "mean_bond_length_angstrom": 2.329, "formation_energy_ev_per_atom": 0.21, "pressure_gpa": 2.677, "bulk_modulus_gpa": 70.168, "shear_modulus_gpa": 42.859, "electronic_dielectric_constant": 16.017, "hse06_gap_between_levels_at_gamma_ev": 0.603, "failures": [], "structure_from_the_learned_potential": {"cubic_cell_side_angstrom": 12.41, "positions_angstrom": {"C": [[7.8, 5.132, 6.203], [5.487, 6.093, 9.634], [8.737, 4.167, 3.442], [3.434, 6.767, 7.475], [0.12, 4.291, 4.289], [5.41, 4.008, 3.584]], "H": [[8.575, 5.899, 6.154], [0.273, 5.368, 4.307], [5.801, 3.967, 4.597], [9.859, 1.26, 2.575], [9.59, 4.805, 3.244], [10.226, 6.218, 4.506], [3.213, 3.17, 4.921], [5.936, 3.287, 2.964], [11.467, 4.079, 4.306], [0.554, 3.878, 3.384], [4.311, 6.618, 6.834], [7.842, 4.689, 3.109], [6.58, 3.362, 0.774], [10.95, 3.148, 2.533], [7.679, 4.875, 7.255], [3.499, 7.799, 7.834], [0.598, 3.844, 5.154], [6.867, 5.555, 5.852], [2.664, 4.814, 3.495], [5.154, 6.046, 4.896], [8.825, 3.277, 2.827], [5.306, 4.434, 6.562], [5.631, 4.987, 3.171], [2.127, 5.143, 5.838]], "Si": [[6.958, 10.928, 3.449], [2.362, 12.306, 9.043], [5.33, 1.266, 6.082], [6.814, 2.854, 8.934], [1.034, 11.402, 10.775], [1.252, 0.569, 2.009], [3.9, 4.635, 1.143], [4.881, 1.391, 11.598], [6.102, 12.225, 7.775], [9.663, 11.693, 0.161], [8.917, 10.592, 4.669], [1.827, 9.414, 9.777], [8.343, 10.532, 9.151], [0.933, 0.737, 7.417], [4.922, 10.656, 4.648], [1.897, 8.067, 4.522], [9.561, 7.488, 4.101], [12.26, 3.09, 9.684], [8.333, 4.744, 11.647], [0.525, 9.326, 0.463], [8.151, 8.15, 11.88], [4.128, 8.511, 1.523], [1.95, 4.721, 12.375], [5.417, 3.52, 12.251], [9.364, 2.788, 12.304], [6.128, 9.55, 9.433], [4.031, 8.66, 3.827], [5.172, 6.578, 0.728], [3.586, 3.638, 3.512], [11.439, 0.135, 11.339], [11.215, 3.477, 1.127], [1.016, 3.071, 7.633], [11.196, 12.18, 7.406], [12.379, 0.141, 3.916], [11.782, 10.2, 6.301], [1.871, 11.203, 0.588], [0.082, 1.671, 0.399], [3.192, 3.425, 8.533], [8.846, 8.665, 6.008], [6.893, 0.669, 2.56], [6.6, 8.223, 6.615], [10.795, 8.413, 7.319], [4.91, 0.345, 1.245], [6.371, 0.762, 9.98], [4.097, 9.508, 10.684], [7.547, 7.31, 2.938], [8.972, 2.109, 8.4], [8.54, 12.338, 7.721], [8.739, 7.289, 9.772], [11.455, 4.566, 8.04], [5.122, 3.163, 7.303], [11.062, 8.674, 2.685], [7.323, 9.38, 1.804], [3.761, 5.667, 8.973], [6.374, 4.595, 10.402], [7.517, 6.351, 0.799], [10.21, 3.093, 6.633], [2.952, 10.257, 7.856], [11.509, 6.534, 11.391], [2.411, 6.35, 10.848], [3.138, 1.778, 10.177], [1.412, 2.76, 11.327], [7.872, 11.678, 11.09], [10.34, 1.934, 10.294], [3.338, 1.401, 2.634], [12.372, 6.666, 7.611], [6.577, 9.91, 11.966], [12.398, 5.536, 0.932], [0.646, 7.456, 2.351], [3.801, 0.29, 4.643], [9.982, 5.371, 10.064], [10.976, 1.175, 5.529], [1.608, 9.951, 5.945], [9.59, 9.503, 1.008], [10.991, 8.767, 11.6], [7.181, 1.687, 4.744], [1.706, 12.197, 5.424], [0.65, 7.355, 9.765], [11.167, 10.542, 4.042], [5.782, 7.344, 4.564], [4.639, 7.188, 10.972], [8.854, 0.293, 5.484], [1.951, 6.526, 6.33], [10.123, 9.109, 9.41], [4.213, 10.56, 0.447], [5.233, 10.177, 7.014], [2.171, 7.755, 0.476], [8.907, 1.042, 1.443], [6.619, 7.337, 8.798], [8.433, 3.679, 5.217]]}}, "structure_relaxed_by_dft": {"cubic_cell_side_angstrom": 12.41, "positions_angstrom": {"C": [[7.838, 5.149, 6.213], [5.471, 6.042, 9.631], [8.789, 4.11, 3.407], [3.38, 6.667, 7.472], [12.299, 4.512, 4.381], [5.353, 4.016, 3.773]], "H": [[8.636, 5.9, 6.184], [12.401, 5.589, 4.52], [5.596, 3.973, 4.831], [9.926, 1.202, 2.591], [9.549, 4.856, 3.183], [10.211, 6.237, 4.499], [2.551, 3.596, 4.04], [5.601, 3.068, 3.293], [11.257, 4.277, 4.19], [0.496, 4.195, 3.532], [4.265, 6.547, 6.826], [7.845, 4.433, 2.962], [6.549, 3.391, 0.923], [11.049, 3.082, 2.58], [7.721, 4.853, 7.261], [3.406, 7.709, 7.827], [0.233, 3.986, 5.274], [6.907, 5.6, 5.881], [3.297, 5.832, 3.809], [5.264, 6.049, 4.975], [9.06, 3.181, 2.906], [5.367, 4.496, 6.715], [5.966, 4.791, 3.309], [2.06, 4.965, 5.88]], "Si": [[6.961, 10.93, 3.468], [2.623, 12.119, 9.097], [5.293, 1.308, 6.047], [6.854, 2.828, 9.014], [1.109, 11.509, 10.795], [1.301, 0.578, 2.028], [3.817, 4.623, 1.117], [4.906, 1.318, 11.685], [5.92, 12.26, 7.794], [9.683, 11.67, 0.143], [8.958, 10.603, 4.659], [1.856, 9.341, 9.773], [8.347, 10.566, 9.083], [1.194, 0.508, 7.447], [4.888, 10.699, 4.625], [1.897, 7.885, 4.516], [9.593, 7.523, 4.09], [12.341, 3.005, 9.367], [8.301, 4.7, 11.707], [0.657, 9.516, 12.083], [8.166, 8.096, 11.858], [4.099, 8.485, 1.541], [1.896, 4.677, 12.308], [5.407, 3.45, 12.354], [9.423, 2.765, 12.279], [6.199, 9.48, 9.496], [4.016, 8.642, 3.84], [5.126, 6.565, 0.708], [3.588, 4.422, 3.386], [11.452, 0.131, 11.314], [11.255, 3.416, 1.161], [1.224, 2.833, 7.386], [11.405, 12.145, 7.608], [0.002, 0.213, 3.979], [11.806, 10.22, 6.309], [1.924, 11.226, 0.619], [0.125, 1.643, 0.378], [3.23, 3.296, 8.558], [8.878, 8.696, 6.002], [6.929, 0.675, 2.562], [6.625, 8.261, 6.591], [10.837, 8.394, 7.28], [4.94, 0.229, 1.292], [6.339, 0.744, 10.002], [4.141, 9.516, 10.65], [7.561, 7.325, 2.955], [8.959, 2.014, 8.412], [8.277, 12.341, 7.624], [8.698, 7.314, 9.732], [11.133, 4.623, 8.274], [5.202, 3.171, 7.373], [11.112, 8.723, 2.711], [7.346, 9.388, 1.818], [3.74, 5.575, 8.972], [6.325, 4.549, 10.479], [7.479, 6.336, 0.828], [10.166, 3.088, 6.687], [2.927, 10.114, 7.764], [11.527, 6.526, 11.39], [2.401, 6.384, 10.898], [3.178, 1.689, 10.246], [1.345, 2.737, 11.195], [7.909, 11.677, 11.047], [10.42, 1.904, 10.229], [3.415, 1.465, 2.492], [12.289, 6.549, 7.6], [6.671, 9.877, 11.934], [12.382, 5.494, 0.95], [0.611, 7.376, 2.376], [3.808, 0.367, 4.514], [9.897, 5.428, 10.144], [11.072, 1.153, 5.754], [1.584, 9.826, 5.836], [9.621, 9.489, 1.023], [10.897, 8.733, 11.526], [7.216, 1.688, 4.752], [1.806, 12.072, 5.361], [0.644, 7.276, 9.705], [11.214, 10.597, 4.054], [5.806, 7.359, 4.568], [4.625, 7.172, 10.945], [8.919, 0.312, 5.471], [1.894, 6.362, 6.341], [10.099, 9.118, 9.34], [4.23, 10.516, 0.434], [5.218, 10.177, 6.966], [2.041, 7.885, 0.542], [8.968, 1.015, 1.453], [6.597, 7.289, 8.749], [8.446, 3.694, 5.203]]}}, "notes_on_the_results": {"known_limit": "A later test found that the cells of amorphous Si₇₅H₂₀C₅ at 2.280 g/cm³ (a packing of 101) have partly unmixed. On average, Si is 94% of the atoms in a cell's richer half and 59% in the other, where a random mix would give about 82% and 68%. The means over the cells may therefore depend on their size, and needn't be a uniform film's. "}, "run_times": ["melt and quenches on learned NEPs in LAMMPS, and an anneal on PET-MAD-S 1.6, 6 runs (119 to 120 atoms): 3,176 to 5,614 s each on 4 vCPUs (AMD EPYC, Intel Xeon).", "r²SCAN+rVV10 relaxation in VASP, 6 runs (119 to 120 atoms): 429 to 1,180 s each on 16 vCPUs (AMD EPYC, Intel Xeon).", "r²SCAN response to a field in VASP, with no result, 3 runs: 106 to 3,780 s each on 16 vCPUs (AMD EPYC, Intel Xeon).", "r²SCAN+rVV10 elastic constants in VASP, 6 runs (119 to 120 atoms): 834 to 2,376 s each on 16 vCPUs (AMD EPYC).", "HSE06 levels in VASP, 4 runs (119 to 120 atoms): 123 to 148 s each on 16 vCPUs (AMD EPYC, Intel Xeon).", "r²SCAN optical spectrum in VASP, 4 runs (119 to 120 atoms): 680 to 1,256 s each on 16 vCPUs (AMD EPYC, Intel Xeon).", "r²SCAN response to a field in VASP (120 atoms): 1,167 s on 16 vCPUs (Intel Xeon).", "r²SCAN+rVV10 force constants in VASP (120 atoms): 978 s on 16 vCPUs (AMD EPYC)."]}